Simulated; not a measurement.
{"material": "amorphous SiO₂/largely crystalline HfO₂ with an oxide layer of 75% Sn and 25% C", "family": "dipole layers between amorphous silica and largely crystalline hafnia", "design": {"dopant": "C", "codopant": "Sn", "share": 75}, "added_cations_1e14_per_cm2": {"C": 1.81, "Sn": 5.44}, "method": "Learned potentials made this structure. NEP89 quenched the two films, and PET-MAD relaxed them, and then, with every mass set to 25 u, melted the middle of the stack at 5000 K, held it at 3200 K for 4.5 ps, cooled it to 1400 K in 9 ps and then to 100 K, and relaxed it. r²SCAN at 500 eV (PAW, Γ point, dipole correction) then relaxed it for up to 12 steps, towards 0.12 eV/Å. Atoms tagged 0 stayed where the potentials put them, and those tagged 2 moved as one body. The undoped stacks' and crystalline oxides' values were calculated beforehand in the DFT code, with the same PAW files. A threshold shift is the vacuum step of a blank, which is the same stack with a layer of HfO₂, less this stack's. In trials with C alone, no chain of bonds joined the silica to the hafnia in 12 of 16 cells. The shift of such a cell is that of two separate faces with the oxide between them, and not of a bonded gate stack. About half of the carbon was free CO₂.", "check_against_measurements": "This method missed its check: for six elements, differences between mean shifts were 0.32 V off, where 0.25 was allowed and predicting no change gives 0.44. That supports a large change's direction, and not its size. The other quantities are unchecked. No measured shift was compared for C. No measured shift was compared for Sn.", "limits": "There is no silicon channel, gate metal or fixed charge, and the layer was put at the interface by hand. The potentials have no explicit long-range electrostatics. PET-MAD's energies favour large dipoles more than r²SCAN's do, so it probably exaggerates differences between layers. The slab's free faces can set its gap. The melt's height is fixed by an assumed volume for each oxide, which the added thickness mostly repeats.", "note": "This is one small glass. Its step scatters from glass to glass by 0.6 to 1.2 V, depending on the layer, so only the mean of many is a prediction. A state's shares are as the DFT code divides it among the atoms, and another division would give other shares.", "zero_of_the_shifts": "The blank only adds HfO₂ to HfO₂, which should shift nothing, yet its vacuum step lies 0.26 ± 0.05 V from that of the stack with no layer, for an unknown cause. So the zero of these shifts is unsure by about that much, and those from the blank were mostly more negative than the measured ones. This layer's mean shift is negative from the blank and positive from the stack with no layer, so the calculation doesn't show which way it moves a threshold.", "threshold_shift_of_all_cells_V": {"mean": -0.036, "standard_error": 0.083, "cells": 109, "mean_from_the_stack_with_no_layer": 0.243}, "r2SCAN": {"vacuum_step_hafnia_less_silica_eV": -2.097, "slab_gap_eV": 2.855, "highest_filled_state_shares": {"Si": 0.02, "O": 0.95, "Hf": 0.0, "Sn": 0.03, "C": 0.0}, "lowest_empty_state_shares": {"Si": 0.03, "O": 0.6, "Hf": 0.03, "Sn": 0.33, "C": 0.01}, "threshold_shift_V": 0.571, "largest_force_left_eV_per_angstrom": 0.093, "dopants": {"C": {"effective_coordination_number": 2.89, "oxygen_bond_angstrom": 1.277, "share_of_its_oxygens_on_Si": 0.0, "share_of_its_oxygens_on_Hf": 0.67}, "Sn": {"effective_coordination_number": 4.91, "oxygen_bond_angstrom": 2.036, "share_of_its_oxygens_on_Si": 0.48, "share_of_its_oxygens_on_Hf": 0.48}}, "Si_O_Si_bridges": 42, "oxygens_on_one_Si": 13, "O_O_bonds": 0}, "structure_from_the_learned_potentials": {"cell_angstrom": [10.5, 10.5, 30.0], "elements": "Si Si O O Si O Si O Si Si O O O O O O Si O O Si O O Si O O O O O Si O O O O Si O O Si Si O O Si O Si Si O O Si Si O O O O O O Si O O O O O O O Si O O Si O Si Si O O Si O O O Hf Hf O Hf Hf O Hf Hf O O O O O O Hf O O O O O O O O O Hf Hf O O O Hf Hf O O O Hf O O O O Hf O Hf O O Hf Hf O Hf Hf Hf Hf O O O O O Hf O Hf O O O O O Hf O O O Hf Sn C Sn O O Sn O O O O O O O O O Sn C O Sn O Sn O O O", "tags": "101011110001111000100001101100000001100111100011101010011100011000010001112212221112122122111221222121121112122221211122121121211122221121211122111111111111111111111111", "positions_angstrom": [[6.808, 4.011, 13.209], [3.743, 7.962, 6.321], [1.505, 7.44, 13.674], [6.683, 7.696, 8.216], [0.322, 8.48, 14.016], [1.242, 7.745, 9.698], [6.876, 9.898, 11.916], [2.712, 5.609, 9.353], [7.82, 4.75, 7.374], [2.595, 2.684, 7.65], [5.491, 1.182, 6.487], [5.869, 0.038, 13.012], [3.52, 2.796, 12.717], [8.258, 3.365, 13.524], [6.146, 9.894, 10.479], [7.615, 5.301, 8.892], [2.109, 6.927, 8.63], [10.08, 1.79, 8.486], [6.239, 6.81, 10.618], [6.416, 6.373, 9.1], [4.412, 10.348, 8.449], [3.906, 3.559, 7.969], [4.159, 0.345, 6.913], [7.139, 8.34, 12.429], [4.231, 6.89, 12.082], [9.396, 4.462, 7.21], [4.431, 1.362, 10.738], [3.593, 9.441, 14.001], [6.806, 7.455, 6.604], [1.114, 6.364, 7.498], [6.284, 1.548, 8.983], [2.072, 2.208, 9.086], [2.573, 7.153, 5.468], [4.028, 4.717, 9.09], [5.128, 5.672, 8.437], [0.203, 1.074, 10.982], [0.111, 8.834, 9.33], [6.64, 1.864, 7.418], [7.368, 5.939, 6.348], [2.994, 5.545, 17.359], [9.815, 10.343, 11.647], [9.442, 7.588, 14.396], [9.17, 3.281, 14.887], [9.496, 8.738, 6.676], [3.752, 9.564, 6.02], [1.523, 3.654, 6.977], [4.877, 10.313, 14.301], [0.774, 1.22, 9.438], [4.44, 4.02, 10.482], [0.493, 5.216, 5.281], [6.772, 5.509, 12.668], [6.892, 3.44, 7.141], [6.052, 2.976, 12.22], [9.544, 8.254, 8.237], [1.056, 6.641, 5.906], [9.309, 8.476, 17.195], [9.646, 9.171, 10.551], [1.002, 10.169, 8.966], [3.296, 7.754, 7.885], [2.926, 1.389, 6.759], [8.011, 1.134, 7.02], [0.21, 3.583, 14.576], [4.59, 2.784, 11.504], [10.473, 7.84, 5.723], [5.292, 7.533, 5.988], [9.605, 1.288, 6.992], [10.063, 10.273, 6.611], [5.279, 0.496, 9.666], [0.107, 3.94, 6.273], [7.954, 8.522, 6.134], [10.096, 2.412, 5.884], [5.886, 6.868, 12.238], [1.526, 0.354, 17.184], [5.344, 0.681, 19.232], [1.927, 4.191, 22.902], [8.646, 0.69, 24.284], [6.754, 4.711, 16.736], [4.645, 7.696, 22.709], [3.4, 0.692, 24.294], [6.061, 2.442, 23.184], [5.814, 5.996, 21.109], [9.898, 10.171, 16.505], [9.897, 0.795, 20.574], [9.897, 4.194, 22.698], [0.44, 2.418, 21.13], [9.896, 0.693, 22.702], [4.696, 2.446, 24.66], [3.24, 9.296, 20.534], [4.646, 0.696, 22.706], [0.813, 5.942, 23.184], [8.297, 10.002, 15.131], [8.103, 5.716, 17.93], [5.971, 3.966, 14.691], [9.895, 7.694, 22.699], [1.926, 7.694, 22.904], [5.836, 9.331, 21.102], [9.944, 2.445, 24.658], [7.504, 9.443, 24.708], [7.503, 5.938, 24.713], [6.992, 0.963, 15.942], [6.061, 9.442, 23.186], [3.429, 2.689, 20.422], [5.878, 9.666, 15.452], [2.253, 2.443, 24.719], [10.025, 7.616, 20.558], [6.809, 9.573, 19.332], [0.581, 5.943, 16.576], [2.254, 9.443, 24.718], [0.184, 9.493, 21.049], [3.398, 7.693, 24.296], [7.175, 0.692, 22.892], [4.646, 4.2, 22.708], [1.926, 0.693, 22.906], [0.739, 5.94, 21.072], [0.813, 2.442, 23.188], [6.024, 2.644, 20.989], [7.17, 6.3, 19.581], [8.753, 5.8, 20.644], [9.945, 9.439, 24.658], [8.65, 7.689, 24.285], [6.946, 2.217, 19.195], [7.502, 2.44, 24.707], [3.865, 0.72, 20.542], [4.425, 7.779, 20.645], [0.812, 9.442, 23.187], [10.046, 4.168, 20.51], [7.176, 4.192, 22.894], [3.135, 5.226, 14.383], [8.739, 2.891, 19.664], [8.886, 1.84, 15.63], [7.172, 7.69, 22.9], [3.398, 4.192, 24.295], [9.944, 5.94, 24.655], [8.649, 4.19, 24.283], [10.349, 0.492, 18.554], [7.444, 0.282, 17.714], [4.695, 5.943, 24.67], [8.206, 8.148, 19.782], [2.252, 5.943, 24.715], [4.668, 4.181, 20.571], [0.734, 4.298, 18.94], [7.954, 0.516, 20.227], [4.697, 9.445, 24.664], [6.058, 5.94, 23.191], [7.298, 8.289, 14.594], [3.864, 6.26, 16.676], [1.762, 5.931, 18.974], [5.604, 7.34, 13.942], [6.096, 4.392, 18.989], [1.584, 4.632, 15.526], [5.716, 7.781, 19.034], [3.462, 5.958, 20.064], [6.648, 2.702, 17.128], [0.736, 7.565, 18.996], [7.366, 6.751, 15.824], [0.026, 9.627, 12.89], [0.662, 9.367, 15.315], [8.267, 0.244, 11.979], [8.592, 4.478, 15.83], [9.272, 6.651, 16.379], [1.212, 0.537, 18.368], [2.734, 3.074, 15.954], [4.063, 3.226, 14.542], [5.027, 5.762, 16.634], [3.49, 7.37, 13.888], [3.518, 7.314, 16.086], [4.944, 1.349, 14.982], [1.906, 0.741, 19.396]]}, "structure_after_r2SCAN": {"cell_angstrom": [10.5, 10.5, 30.0], "elements": "Si Si O O Si O Si O Si Si O O O O O O Si O O Si O O Si O O O O O Si O O O O Si O O Si Si O O Si O Si Si O O Si Si O O O O O O Si O O O O O O O Si O O Si O Si Si O O Si O O O Hf Hf O Hf Hf O Hf Hf O O O O O O Hf O O O O O O O O O Hf Hf O O O Hf Hf O O O Hf O O O O Hf O Hf O O Hf Hf O Hf Hf Hf Hf O O O O O Hf O Hf O O O O O Hf O O O Hf Sn C Sn O O Sn O O O O O O O O O Sn C O Sn O Sn O O O", "tags": "101011110001111000100001101100000001100111100011101010011100011000010001112212221112122122111221222121121112122221211122121121211122221121211122111111111111111111111111", "positions_angstrom": [[6.853, 4.117, 13.225], [3.743, 7.962, 6.321], [1.554, 7.578, 13.752], [6.683, 7.696, 8.216], [0.358, 8.619, 14.047], [1.246, 7.749, 9.7], [6.893, 9.968, 11.901], [2.711, 5.608, 9.355], [7.82, 4.75, 7.374], [2.595, 2.684, 7.65], [5.491, 1.182, 6.487], [5.925, 0.128, 13.024], [3.581, 2.864, 12.753], [8.307, 3.488, 13.561], [6.128, 9.919, 10.491], [7.615, 5.301, 8.892], [2.109, 6.927, 8.63], [10.08, 1.79, 8.486], [6.273, 6.833, 10.621], [6.416, 6.373, 9.1], [4.412, 10.348, 8.449], [3.906, 3.559, 7.969], [4.159, 0.345, 6.913], [7.174, 8.416, 12.418], [4.298, 7.044, 12.099], [9.396, 4.462, 7.21], [4.464, 1.408, 10.768], [3.648, 9.584, 14.028], [6.806, 7.455, 6.604], [1.114, 6.364, 7.498], [6.284, 1.548, 8.983], [2.072, 2.208, 9.086], [2.573, 7.153, 5.468], [4.028, 4.717, 9.09], [5.128, 5.672, 8.437], [0.223, 1.104, 10.968], [0.116, 8.836, 9.325], [6.64, 1.864, 7.418], [7.368, 5.939, 6.348], [3.094, 5.782, 17.488], [9.829, 10.384, 11.623], [9.478, 7.728, 14.444], [9.221, 3.468, 14.922], [9.496, 8.738, 6.676], [3.752, 9.564, 6.02], [1.523, 3.654, 6.977], [4.93, 10.461, 14.321], [0.78, 1.225, 9.424], [4.454, 4.052, 10.492], [0.493, 5.216, 5.281], [6.829, 5.622, 12.71], [6.892, 3.44, 7.141], [6.1, 3.079, 12.234], [9.544, 8.254, 8.237], [1.056, 6.641, 5.906], [9.392, 8.678, 17.206], [9.662, 9.192, 10.552], [1.004, 10.172, 8.96], [3.296, 7.754, 7.885], [2.926, 1.389, 6.759], [8.011, 1.134, 7.02], [0.264, 3.764, 14.61], [4.637, 2.837, 11.524], [10.473, 7.84, 5.723], [5.292, 7.533, 5.988], [9.605, 1.288, 6.992], [10.063, 10.273, 6.611], [5.264, 0.518, 9.669], [0.107, 3.94, 6.273], [7.954, 8.522, 6.134], [10.096, 2.412, 5.884], [5.955, 6.977, 12.243], [1.518, 0.606, 17.138], [5.366, 1.061, 19.22], [1.9, 4.601, 22.907], [8.62, 1.1, 24.289], [6.802, 4.939, 16.756], [4.618, 8.106, 22.713], [3.373, 1.102, 24.298], [6.034, 2.852, 23.188], [5.827, 6.382, 21.104], [9.942, 10.381, 16.518], [9.844, 1.223, 20.575], [9.87, 4.604, 22.702], [0.456, 2.808, 21.131], [9.869, 1.103, 22.706], [4.669, 2.855, 24.665], [3.235, 9.689, 20.555], [4.619, 1.106, 22.71], [0.786, 6.352, 23.188], [8.341, 10.198, 15.116], [8.174, 5.913, 17.981], [6.024, 4.081, 14.707], [9.868, 8.103, 22.703], [1.899, 8.104, 22.908], [5.832, 9.706, 21.102], [9.917, 2.855, 24.663], [7.477, 9.853, 24.712], [7.476, 6.348, 24.717], [7.04, 1.166, 15.94], [6.034, 9.852, 23.19], [3.429, 3.082, 20.465], [5.935, 9.832, 15.476], [2.226, 2.852, 24.724], [10.03, 8.024, 20.552], [6.801, 9.898, 19.309], [0.662, 6.162, 16.595], [2.227, 9.853, 24.723], [0.153, 9.905, 21.043], [3.371, 8.102, 24.3], [7.148, 1.102, 22.897], [4.619, 4.61, 22.713], [1.899, 1.102, 22.91], [0.722, 6.339, 21.084], [0.786, 2.852, 23.192], [6.013, 3.043, 21.016], [7.184, 6.647, 19.565], [8.743, 6.187, 20.66], [9.918, 9.848, 24.663], [8.623, 8.098, 24.289], [6.927, 2.569, 19.261], [7.476, 2.85, 24.712], [3.86, 1.112, 20.507], [4.42, 8.174, 20.649], [0.785, 9.851, 23.191], [10.04, 4.553, 20.529], [7.149, 4.602, 22.898], [3.177, 5.374, 14.373], [8.755, 3.199, 19.75], [8.952, 2.035, 15.688], [7.146, 8.1, 22.905], [3.371, 4.602, 24.299], [9.918, 6.349, 24.66], [8.622, 4.599, 24.288], [10.428, 0.84, 18.597], [7.5, 0.428, 17.661], [4.668, 6.353, 24.674], [8.21, 8.498, 19.749], [2.226, 6.353, 24.719], [4.646, 4.583, 20.571], [0.724, 4.675, 18.968], [7.92, 0.869, 20.206], [4.67, 9.855, 24.669], [6.032, 6.35, 23.196], [7.332, 8.461, 14.618], [3.909, 6.447, 16.697], [1.77, 6.292, 18.974], [5.668, 7.464, 13.972], [6.094, 4.728, 18.989], [1.633, 4.824, 15.537], [5.706, 8.129, 19.029], [3.443, 6.346, 20.118], [6.725, 2.936, 17.176], [0.778, 7.943, 19.012], [7.398, 6.998, 15.932], [0.044, 9.7, 12.877], [0.674, 9.57, 15.305], [8.284, 0.305, 11.942], [8.639, 4.702, 15.822], [9.326, 6.845, 16.418], [1.269, 0.869, 18.33], [2.797, 3.285, 16.006], [4.101, 3.38, 14.559], [5.047, 5.907, 16.551], [3.553, 7.522, 13.896], [3.528, 7.479, 16.091], [4.998, 1.505, 14.985], [2.055, 1.146, 19.272]]}, "run_times": ["melt and quench of 2 cells with the learned potential PET-MAD, 64 runs (168 atoms): 2,251 to 5,944 s each on 4 vCPUs (AMD EPYC, Intel Xeon).", "r²SCAN relaxation, 119 runs (168 atoms): 182 to 920 s each on 16 vCPUs (AMD EPYC, Intel Xeon).", "HSE06 single point, 4 runs (168 atoms): 528 to 928 s each on 16 vCPUs (AMD EPYC, Intel Xeon)."]}